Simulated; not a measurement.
{"formula": "Ni4PdN", "space_group": "C2/c", "property": "orbital make-up of the electronic states", "method": {"name": "r²SCAN, with Löwdin's projections of the states", "program": "our DFT code", "known_error": "In our tests on 61 crystals, our DFT code and VASP agreed within 0.05 eV on a centre and 1 point on a share nine times in ten, but another choice of orbitals often changes a share by 10 to 60% of itself, and typically moves a centre by 0.1 eV, or by 0.3 for an early metal's d and 0.7 for a metal's p."}, "notes": ["Our DFT code projects the states on free atoms' orbitals, made orthogonal by Löwdin's method, and our own script averages over energy, so counts and shares are approximate.", "A shell's centre is the mean energy of the middle 80% of its filled states, over all its element's atoms, and its marks are the means around their 10% and 90% points. Its count includes its share of the bonds, so a formally empty shell has one too.", "What a shell has below the lowest energy that is counted, as in the 2s bands of N, O and F, is left out, so its count can be short.", "Energies are from the Fermi level, and states are counted down to −12 eV. A shell may have gaps between its marks, so its centre is a mean and needn't be a level. Weight in a distant band can pull a mark far out, and the centre too.", "Densities of states are of both spins, and are converged to about 5%, except beside narrow peaks and in dips. Those at the Fermi level are averaged over about 0.1 eV, so beside a steep edge they take in its tail.", "The rest of the states lies in shells that aren't named, such as most elements' outer s, or in no orbital, as between the atoms. Most metals' empty p shells aren't projected on, so their neighbours' counts and shares take in part of that weight."], "values": {"filled_shells": {"Ni 3d": {"electrons_per_atom": 8.8, "centre_eV": -1.89, "lower_mark_eV": -4.2, "upper_mark_eV": -0.5}, "Pd 4d": {"electrons_per_atom": 9.4, "centre_eV": -2.92, "lower_mark_eV": -4.5, "upper_mark_eV": -0.5}, "N 2p": {"electrons_per_atom": 4.2, "centre_eV": -7.42, "lower_mark_eV": -8.4, "upper_mark_eV": -4.2}}, "states_at_the_fermi_level_per_eV_per_atom": 0.81, "mean_states_per_eV_per_atom_in_ranges_from_the_fermi_level": {"−1.5 to 0 eV": 1.92, "−0.3 to 0 eV": 1.44, "0 to 0.3 eV": 0.61, "0 to 1.5 eV": 0.52}, "shares_at_the_fermi_level_percent": {"Ni 3d": 69, "Pd 4d": 18, "N 2p": 6, "the rest": 7}, "states_at_the_fermi_level_per_eV_per_atom_of_its_element": {"Ni 3d": 0.84, "Pd 4d": 0.89, "N 2p": 0.28}}, "structure": {"cell": {"a": 11.427, "b": 4.595, "c": 5.083, "beta": 106.17}, "sites": [["Ni", "8f", 0.0979, 0.0848, 0.9367], ["Ni", "8f", 0.2019, 0.4148, 0.6526], ["Pd", "4e", 0, 0.3969, 0.25], ["N", "4c", 0.25, 0.25, 0]], "relaxed_in": "r²SCAN", "starting_structure": "a calculated one from the Alexandria database"}, "ground_state": {"method": "r²SCAN", "program": "our DFT code", "energy_above_hull_meV_per_atom": 60, "magnetic_order": "none"}, "notes_on_the_results": {"notes": ["Within 1.5 eV of the Fermi level the density of states, per eV and atom and averaged over about 0.1 eV, is highest (2.26) at −0.95 eV. Within 1.5 eV of the Fermi level it is lowest (0.19) at the upper end of that range."]}, "run_times": {"this_property": ["Our DFT code, r²SCAN single point with density of states (12 atoms, 567 k-points, 3,584-point k-mesh for the density of states): 66 s on 16 vCPUs (AMD EPYC)."]}}